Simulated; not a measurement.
{"formula": "FrLi3I4", "space_group": "Pm", "property": "relaxed structure and formation energy", "method": {"name": "r²SCAN+rVV10", "program": "our DFT code", "known_error": "On compounds with a large volume per atom in our tests, it missed measured formation enthalpies by 0.06 eV per atom and volumes by 1.7% on average."}, "notes": ["A learned potential took the relaxation's first steps, and DFT finished it. No distortion of lower symmetry was looked for, except any that an order of spins or orbitals brings, so the crystal may be unstable against one.", "The values with spin–orbit coupling rest on a further run, with no atom moved. All the others leave it out. In our tests on six compounds, our DFT code and VASP differed by 0.01 eV per atom on average in the coupling's effect on the formation energy.", "The hull is built from a list of measured and predicted phases of these elements, in the same method. Most of those were relaxed by a learned potential and then loosely by DFT, which in a few left the potential's cell as it was.", "A label such as Fr1 counts that element's sites, in the structure's order.", "The formation energy is relative to bcc Fr (a calculated form, as the solid has never been made), bcc Li and solid I₂.", "Nearly all the compounds of Fr from which the hull is built are copies of like elements' compounds, so a missing competing phase is likelier than usual.", "Francium has no stable isotope, so this crystal is radioactive.", "The gap of a halide in r²SCAN+rVV10 is typically 25 to 35% too narrow, by our tests.", "With spin–orbit coupling a gap in r²SCAN+rVV10 is usually too narrow, so it needn't be nearer the real one than the gap without."], "values": {"formation_energy_eV_per_atom": -1.453, "energy_above_hull_meV_per_atom": 8, "band_gap_eV": 4.43, "gap_is_direct": true, "least_direct_gap_eV": 4.43, "density_g_per_cm3": 4.29, "volume_Å3_per_atom": 36.36, "magnetic_order": "none", "formation_energy_with_spin_orbit_eV_per_atom": -1.439, "band_gap_with_spin_orbit_eV": 4.17, "least_direct_gap_with_spin_orbit_eV": 4.17, "dimensions_of_bonding": 3, "is_polar": true, "nearest_neighbours_Å": {"Li–I": 2.72, "Fr–I": 3.89}, "neighbours": {"Fr1": "8 I at 3.93 to 4.31 Å [FrI₈ cube; 2 more I at 4.90 to 4.91 Å]", "Fr2": "8 I at 3.89 to 4.02 Å [FrI₈ cube]", "Li1, Li2, Li4 and Li6": "4 I at 2.72 to 2.79 Å [LiI₄ tetrahedron, angles 102 to 115°]", "Li3 and Li5": "4 I at 2.77 to 2.84 Å [LiI₄ tetrahedron, angles 101 to 124°]", "I1 and I3": "4 Li at 2.72 to 2.77 Å", "I2": "4 Li (1 at 2.73, 2 at 2.77 and 1 at 2.79 Å)", "I4 and I5": "2 Li at 2.72 to 2.79 Å (105 to 113° apart) and 4 Fr at 3.89 to 4.31 Å", "I6 and I8": "3 Li at 2.75 to 2.77 Å and 2 Fr at 3.92 to 3.93 Å", "I7": "2 Li at 2.78 and 2.84 Å (154° apart) and 4 Fr (2 at 3.98 and 2 at 4.00 Å)"}, "shortest_distances_of_other_pairs_Å": {"Li–Li": 3.95}, "lowest_mixture_of_other_formulas": [{"formula": "FrLi2I3", "space_group": "Cmcm", "share_of_atoms": 0.75, "formation_energy_eV_per_atom": -1.493, "structure_is_by_analogy": true}, {"formula": "LiI", "space_group": "Fm-3m", "share_of_atoms": 0.25, "formation_energy_eV_per_atom": -1.365, "structure_is_from": "the Materials Project"}], "energy_above_that_mixture_meV_per_atom": 8}, "structure": {"cell": {"a": 10.877, "b": 4.644, "c": 11.529, "beta": 92.67}, "sites": [["Fr", "1a", 0, 0, 0], ["Fr", "1a", 0.4356, 0, 0.1598], ["Li", "1a", 0.1094, 0, 0.3712], ["Li", "1a", 0.4909, 0, 0.5435], ["Li", "1a", 0.8442, 0, 0.6387], ["Li", "1b", 0.2, 0.5, 0.6947], ["Li", "1b", 0.5651, 0.5, 0.8673], ["Li", "1b", 0.755, 0.5, 0.315], ["I", "1a", 0.2444, 0, 0.5759], ["I", "1a", 0.6225, 0, 0.7508], ["I", "1a", 0.8611, 0, 0.3993], ["I", "1b", 0.1528, 0.5, 0.246], ["I", "1b", 0.3157, 0.5, 0.909], ["I", "1b", 0.5337, 0.5, 0.4222], ["I", "1b", 0.715, 0.5, 0.0754], ["I", "1b", 0.9511, 0.5, 0.7268]], "relaxed_in": "r²SCAN+rVV10", "before_relaxation": {"source": "a guess, made by putting other elements into another crystal's structure, with its cell estimated from like compounds, by learned potentials and a fit to DFT's volumes", "space_group": "Pm", "cell": {"a": 11.121, "b": 4.664, "c": 11.635, "beta": 93.26}, "sites": [["Fr", "1a", 0, 0, 0], ["Fr", "1a", 0.4469, 0, 0.1497], ["Li", "1a", 0.1284, 0, 0.3617], ["Li", "1a", 0.5088, 0, 0.5318], ["Li", "1a", 0.8684, 0, 0.6365], ["Li", "1b", 0.222, 0.5, 0.6902], ["Li", "1b", 0.5879, 0.5, 0.859], ["Li", "1b", 0.7711, 0.5, 0.3126], ["I", "1a", 0.2657, 0, 0.5671], ["I", "1a", 0.646, 0, 0.7372], ["I", "1a", 0.8827, 0, 0.3967], ["I", "1b", 0.1671, 0.5, 0.2329], ["I", "1b", 0.3459, 0.5, 0.8998], ["I", "1b", 0.5493, 0.5, 0.4081], ["I", "1b", 0.7277, 0.5, 0.0728], ["I", "1b", 0.9769, 0.5, 0.728]]}}, "notes_on_the_results": {"notes": ["Through their 4 I, Li1 and Li5 each share corners with 8 Li (Li–I–Li 103 to 154°). Through their 4 I, Li2 and Li3 each share corners with 10 Li (Li–I–Li 91 to 116°). Through their 4 I, Li4 and Li6 each share corners with 9 Li (Li–I–Li 105 to 154°). That count leaves out Fr.", "Another structure of this formula, one built by analogy in space group Cmcm, lies 9 meV per atom above the crystal.", "No moments survive from a start with parallel spins.", "The band gap is direct, at Γ. The valence bands are as high at the zone-boundary point k = (0.5, 0, 0), to within 0.01 eV. Here k is in the reciprocal axes of the conventional cell."]}, "run_times": {"relaxation_and_ground_state": ["The learned potential PET-MAD, first guess at the structure, which DFT may not use (16 atoms): 15 s on 4 vCPUs (AMD EPYC).", "Our DFT code, r²SCAN+rVV10 single point, 2 runs (16 atoms): 2.0 min (12 k-points) and 5.1 min (16 k-points, spin-polarised) on 4 vCPUs (Intel Xeon).", "Our DFT code, r²SCAN+rVV10 relaxation, 2 runs (16 atoms): 84 s (72 k-points, 2 steps) and 2.7 min (16 k-points, 9 steps) on 16 vCPUs (Intel Xeon).", "Our DFT code, r²SCAN+rVV10 single point with band energies, 2 runs (16 atoms, 20 k-points): 27 s (bands at 21 k-points) and 72 s (bands at 67 k-points) on 16 vCPUs.", "Our DFT code, r²SCAN+rVV10+SOC single point with band energies, 2 runs (16 atoms, 12 k-points): 3.6 min (bands at 11 k-points) and 16 min (with a search for the band edges over many further k-points) on 16 vCPUs.", "Together these used 7.2 vCPU-hours."]}}